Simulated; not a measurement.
{"formula": "LaSc3(BO3)4", "space_group": "C2/c", "property": "large polarons", "method": {"name": "r²SCAN, by Fröhlich's model and Feynman's solution of it, from the band masses, the Born charges and the vibrations at Γ", "program": "dft", "known_error": "In our tests on six simple semiconductors and halides, the electrons' coupling lay within 20% of the value that follows from measurements in five (listed by Devreese, arXiv:cond-mat/0004497) and was half of it in CuCl (whose measured phonon we took from memory), and holes, edges of d or f bands and compounds of Pb, Bi or Po weren't tested."}, "notes": ["Masses are in electron masses, at the polar phonons' energy from each band edge, and α is the Fröhlich coupling. The model leaves out short-range forces, which can trap a carrier whatever its α.", "Here k is in the reciprocal vectors of the cell that is given.", "The remaining notes are on the crystal's structure and ground state.", "The gap in r²SCAN is typically 20 to 30% too narrow, by our tests."], "caution": "Some of these results are doubtful; see the notes after them.", "structure": {"cell": {"a": 7.732, "b": 9.886, "c": 12.071, "beta": 105.33}, "sites": [["La", "4e", 0, 0.0372, 0.25], ["Sc", "4e", 0, 0.575, 0.25], ["Sc", "8f", 0.0487, 0.2509, 0.5258], ["B", "8f", 0.2014, 0.3056, 0.2258], ["B", "8f", 0.246, 0.025, 0.0002], ["O", "8f", 0.0684, 0.24, 0.1468], ["O", "8f", 0.0994, 0.0922, 0.9334], ["O", "8f", 0.11, 0.4062, 0.9313], ["O", "8f", 0.1634, 0.2716, 0.7061], ["O", "8f", 0.2025, 0.4428, 0.2417], ["O", "8f", 0.245, 0.1145, 0.4934]], "relaxed_in": "r²SCAN", "starting_structure": "a measured one from the Crystallography Open Database"}, "values": {"electron_frohlich_coupling": null, "electron_polaron_binding_meV": null, "electron_polaron_mass_m_e": null, "hole_frohlich_coupling": 5.64, "hole_polaron_binding_meV": null, "hole_polaron_mass_m_e": null, "mean_longitudinal_polar_phonon_meV": 61}, "ground_state": {"method": "r²SCAN", "program": "dft", "energy_above_hull_meV_per_atom": 0, "magnetic_order": "none"}, "notes_on_the_results": {"notes": ["ε∞ is 3.50 and ε₀ is 14.6, and 1/ε∞ − 1/ε₀, as a mean over directions, is 0.216. The longitudinal polar modes that screen most lie between 16 and 174 meV. One mean stands for them only roughly.", "Electrons, at a point near k = (0.1, 0.67, −0.24): their bands are flat in some direction, so they have no mass, and the model doesn't apply.", "Holes, at Γ: the conductivity mass is 2.3, and α uses ⟨√m⟩² = 2.5. Summed over the polar modes, α is 5.64, and with a mean phonon of 60 meV the length √(ħ/2mω) is 5.1 Å. The polaron is bound by 375 meV, and its mass is 17. By direction and band, the masses run from about 1.3 to 5.1 or more, so one mass stands for them only roughly. The polaron's binding and mass count as no value, since so strongly coupled a carrier may well trap itself and hop, which a large polaron's model doesn't describe."]}, "run_times": {"this_property": ["r²SCAN DFPT Γ-point phonons, permittivity and Born charges with their ground state (40 atoms, 24 k-points, further k-points of its own for the field's response): 1.8 min on 16 vCPUs (AMD EPYC).", "r²SCAN single point with band energies, 2 runs (40 atoms, 24 k-points): 32 s (bands at 105 k-points) and 92 s (bands at 393 k-points) on 16 vCPUs (AMD EPYC).", "r²SCAN single point with band energies (40 atoms, 24 k-points, bands at 1 k-point): 17 s on 4 vCPUs (AMD EPYC).", "Together these used 62 vCPU-minutes."]}}